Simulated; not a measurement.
{"material": "amorphous SiO₂/largely crystalline HfO₂ with an oxide layer of 50% W and 50% Zr", "family": "dipole layers between amorphous silica and largely crystalline hafnia", "design": {"dopant": "W", "codopant": "Zr", "share": 50}, "added_cations_1e14_per_cm2": {"W": 3.63, "Zr": 3.63}, "method": "Learned potentials made this structure. NEP89 quenched the two films, and PET-MAD relaxed them, and then, with every mass set to 25 u, melted the middle of the stack at 5000 K, held it at 3200 K for 4.5 ps, cooled it to 1400 K in 9 ps and then to 100 K, and relaxed it. r²SCAN at 500 eV (PAW, Γ point, dipole correction) then relaxed it for up to 12 steps, towards 0.12 eV/Å. Atoms tagged 0 stayed where the potentials put them, and those tagged 2 moved as one body. The undoped stacks' and crystalline oxides' values were calculated beforehand in the DFT code, with the same PAW files. A threshold shift is the vacuum step of a blank, which is the same stack with a layer of HfO₂, less this stack's.", "check_against_measurements": "This method missed its check: for six elements, differences between mean shifts were 0.32 V off, where 0.25 was allowed and predicting no change gives 0.44. That supports a large change's direction, and not its size. The other quantities are unchecked. No measured shift was compared for W. No measured shift was compared for Zr.", "limits": "There is no silicon channel, gate metal or fixed charge, and the layer was put at the interface by hand. The potentials have no explicit long-range electrostatics. PET-MAD's energies favour large dipoles more than r²SCAN's do, so it probably exaggerates differences between layers. The slab's free faces can set its gap. The melt's height is fixed by an assumed volume for each oxide, which the added thickness mostly repeats.", "note": "This is one small glass. Its step scatters from glass to glass by 0.6 to 1.2 V, depending on the layer, so only the mean of many is a prediction. A state's shares are as the DFT code divides it among the atoms, and another division would give other shares.", "zero_of_the_shifts": "The blank only adds HfO₂ to HfO₂, which should shift nothing, yet its vacuum step lies 0.26 ± 0.05 V from that of the stack with no layer, for an unknown cause. So the zero of these shifts is unsure by about that much, and those from the blank were mostly more negative than the measured ones. This layer's mean shift is negative from the blank and positive from the stack with no layer, so the calculation doesn't show which way it moves a threshold.", "threshold_shift_of_all_cells_V": {"mean": -0.053, "standard_error": 0.065, "cells": 128, "mean_from_the_stack_with_no_layer": 0.211}, "r2SCAN": {"vacuum_step_hafnia_less_silica_eV": -1.494, "slab_gap_eV": 3.179, "highest_filled_state_shares": {"O": 0.95, "Si": 0.0, "Hf": 0.05, "W": 0.0, "Zr": 0.0}, "lowest_empty_state_shares": {"O": 0.39, "Si": 0.01, "Hf": 0.02, "W": 0.56, "Zr": 0.03}, "threshold_shift_V": 0.079, "largest_force_left_eV_per_angstrom": 0.152, "dopants": {"W": {"effective_coordination_number": 4.73, "oxygen_bond_angstrom": 1.846, "share_of_its_oxygens_on_Si": 0.16, "share_of_its_oxygens_on_Hf": 0.53}, "Zr": {"effective_coordination_number": 5.41, "oxygen_bond_angstrom": 2.083, "share_of_its_oxygens_on_Si": 0.2, "share_of_its_oxygens_on_Hf": 0.55}}, "Si_O_Si_bridges": 43, "oxygens_on_one_Si": 10, "O_O_bonds": 0}, "structure_from_the_learned_potentials": {"cell_angstrom": [10.5, 10.5, 30.0], "elements": "O O O O O Si Si O Si Si Si O Si Si O O O Si O Si Si O O Si Si Si O O O O O Si O O O O O O O O Si O O O Si O O O O O O O O Si O O O Si Si O Si Si Si O Si O Si O O O O O Hf O O O Hf O Hf O O O O O O O Hf O O O Hf Hf O O O O Hf O O O O O O Hf Hf O Hf O Hf O O Hf O O Hf Hf O O Hf O Hf O Hf O Hf O Hf O O Hf O Hf O O Hf O O O O O O O Hf Hf O O W W O O O O O O O O Zr O O O O O Zr O Zr O O O W W Zr O", "tags": "1010110000001111001011010011000100110011101000010101110010110100101101102112222212121122122122212121111111122221112221122112111222121212212112111111111111111111111111111111", "positions_angstrom": [[9.762, 7.494, 10.473], [6.463, 9.793, 5.334], [4.398, 4.308, 14.546], [7.145, 3.904, 5.714], [5.09, 5.715, 12.385], [9.38, 0.827, 9.117], [5.062, 9.721, 6.172], [4.737, 3.018, 6.258], [2.286, 0.317, 6.251], [1.471, 7.931, 7.52], [6.609, 5.971, 8.607], [3.157, 4.156, 7.988], [1.975, 5.426, 11.914], [9.559, 6.084, 11.254], [1.322, 8.188, 9.105], [2.393, 4.135, 12.761], [5.326, 6.929, 8.232], [5.747, 4.28, 6.449], [2.611, 6.811, 12.446], [3.699, 2.698, 7.447], [0.326, 8.7, 10.263], [5.012, 3.54, 10.798], [3.79, 0.089, 5.615], [5.959, 4.716, 11.415], [8.681, 3.822, 6.282], [6.807, 9.943, 8.601], [10.049, 10.078, 9.915], [3.935, 8.876, 11.448], [4.597, 8.189, 6.062], [6.177, 4.528, 8.0], [0.676, 4.201, 8.626], [4.145, 2.31, 10.197], [8.748, 3.639, 7.902], [8.982, 10.395, 5.394], [0.376, 5.618, 12.058], [6.597, 5.671, 10.222], [1.889, 9.407, 6.963], [8.011, 6.479, 7.886], [9.744, 2.246, 9.832], [7.752, 0.689, 9.09], [2.162, 4.131, 9.28], [4.516, 2.015, 8.666], [6.979, 3.944, 12.432], [9.978, 0.842, 7.611], [9.97, 1.032, 5.995], [5.452, 10.163, 7.711], [8.366, 7.775, 5.572], [2.563, 2.778, 10.133], [2.732, 6.909, 7.268], [1.248, 8.928, 11.586], [0.962, 0.732, 5.387], [4.16, 1.503, 13.603], [4.382, 0.877, 10.877], [2.621, 8.403, 12.26], [9.45, 2.54, 5.635], [2.49, 1.681, 7.125], [3.86, 7.917, 16.983], [7.912, 9.303, 5.913], [5.115, 9.965, 11.179], [6.151, 9.427, 10.026], [9.066, 6.73, 6.626], [5.014, 5.735, 14.016], [4.341, 6.862, 6.923], [4.889, 5.607, 6.018], [5.495, 0.65, 13.852], [9.337, 5.275, 5.944], [9.712, 3.741, 9.187], [5.901, 10.217, 12.581], [0.046, 7.358, 6.956], [2.349, 5.346, 10.326], [9.205, 4.86, 10.242], [7.828, 9.237, 7.546], [9.574, 9.461, 23.126], [7.082, 6.066, 20.742], [9.667, 0.007, 14.872], [0.187, 0.711, 22.847], [6.905, 7.71, 24.217], [5.754, 2.461, 24.657], [4.314, 2.459, 23.137], [2.946, 9.452, 24.599], [9.871, 9.443, 20.999], [0.502, 5.961, 24.662], [1.805, 9.684, 20.042], [5.754, 5.964, 24.657], [5.111, 2.534, 20.993], [4.884, 3.508, 18.559], [6.906, 4.211, 24.222], [2.945, 5.955, 24.61], [7.06, 8.432, 19.532], [0.187, 4.209, 22.85], [9.571, 2.461, 23.129], [0.598, 7.825, 20.545], [2.909, 0.709, 22.652], [5.434, 4.209, 22.841], [2.946, 2.451, 24.615], [7.496, 3.935, 19.334], [9.573, 5.961, 23.125], [1.825, 2.294, 20.595], [0.502, 2.458, 24.666], [4.002, 7.989, 19.457], [5.05, 9.514, 21.148], [9.85, 7.637, 15.359], [6.566, 5.658, 14.554], [2.83, 2.848, 14.196], [5.792, 4.4, 20.356], [9.729, 2.504, 21.009], [8.646, 9.592, 18.877], [5.436, 7.707, 22.831], [4.317, 5.957, 23.136], [2.912, 7.697, 22.651], [8.193, 2.464, 24.594], [5.601, 7.61, 20.647], [0.152, 5.928, 21.006], [9.072, 5.605, 17.615], [1.654, 7.706, 24.236], [1.652, 4.206, 24.242], [8.162, 4.211, 22.638], [9.248, 2.511, 13.514], [10.243, 4.199, 16.672], [8.162, 0.715, 22.637], [6.903, 0.711, 24.22], [1.351, 1.36, 13.801], [0.704, 0.727, 20.694], [8.193, 9.461, 24.587], [7.663, 6.452, 18.813], [1.048, 5.678, 16.688], [5.527, 0.728, 20.28], [2.91, 4.198, 22.658], [0.503, 9.458, 24.664], [4.319, 9.457, 23.128], [4.312, 0.314, 18.791], [1.654, 0.707, 24.238], [8.097, 7.917, 17.274], [0.19, 7.711, 22.842], [0.958, 4.073, 20.441], [5.754, 9.461, 24.65], [8.194, 5.965, 24.589], [4.477, 5.875, 21.003], [8.164, 7.709, 22.635], [3.883, 5.269, 16.785], [10.145, 9.297, 17.295], [5.432, 0.711, 22.835], [8.781, 2.421, 19.295], [3.024, 9.401, 18.415], [2.671, 8.976, 13.817], [2.38, 4.92, 19.445], [10.316, 1.759, 14.685], [3.722, 8.803, 15.341], [1.61, 7.527, 18.665], [7.411, 0.818, 19.58], [9.99, 0.728, 19.08], [1.037, 3.185, 15.348], [8.976, 4.76, 15.025], [8.487, 6.407, 12.418], [4.395, 7.154, 14.575], [5.067, 9.968, 15.04], [10.43, 7.191, 17.341], [6.44, 3.545, 16.222], [9.4, 2.302, 16.263], [7.567, 8.546, 14.7], [9.543, 7.629, 19.292], [6.707, 1.558, 14.346], [8.365, 6.606, 14.341], [5.655, 6.056, 18.706], [3.458, 6.241, 18.509], [3.634, 2.428, 16.187], [10.401, 3.58, 18.692], [2.605, 9.849, 16.352], [4.739, 3.688, 16.785], [8.686, 9.283, 15.928], [7.423, 3.456, 14.302], [7.842, 10.408, 17.048]]}, "structure_after_r2SCAN": {"cell_angstrom": [10.5, 10.5, 30.0], "elements": "O O O O O Si Si O Si Si Si O Si Si O O O Si O Si Si O O Si Si Si O O O O O Si O O O O O O O O Si O O O Si O O O O O O O O Si O O O Si Si O Si Si Si O Si O Si O O O O O Hf O O O Hf O Hf O O O O O O O Hf O O O Hf Hf O O O O Hf O O O O O O Hf Hf O Hf O Hf O O Hf O O Hf Hf O O Hf O Hf O Hf O Hf O Hf O O Hf O Hf O O Hf O O O O O O O Hf Hf O O W W O O O O O O O O Zr O O O O O Zr O Zr O O O W W Zr O", "tags": "1010110000001111001011010011000100110011101000010101110010110100101101102112222212121122122122212121111111122221112221122112111222121212212112111111111111111111111111111111", "positions_angstrom": [[9.832, 7.497, 10.493], [6.463, 9.793, 5.334], [4.552, 4.438, 14.519], [7.145, 3.904, 5.714], [5.141, 5.748, 12.318], [9.38, 0.827, 9.117], [5.062, 9.721, 6.172], [4.737, 3.018, 6.258], [2.286, 0.317, 6.251], [1.471, 7.931, 7.52], [6.609, 5.971, 8.607], [3.157, 4.156, 7.988], [2.044, 5.47, 11.891], [9.622, 6.078, 11.25], [1.348, 8.205, 9.102], [2.524, 4.198, 12.734], [5.326, 6.929, 8.232], [5.747, 4.28, 6.449], [2.644, 6.864, 12.429], [3.699, 2.698, 7.447], [0.366, 8.723, 10.268], [5.027, 3.547, 10.784], [3.79, 0.089, 5.615], [5.99, 4.721, 11.372], [8.681, 3.822, 6.282], [6.807, 9.943, 8.601], [10.053, 10.077, 9.908], [4.004, 8.892, 11.442], [4.597, 8.189, 6.062], [6.177, 4.528, 8.0], [0.676, 4.201, 8.626], [4.144, 2.322, 10.193], [8.748, 3.639, 7.902], [8.982, 10.395, 5.394], [0.442, 5.586, 12.037], [6.634, 5.679, 10.203], [1.889, 9.407, 6.963], [8.011, 6.479, 7.886], [9.746, 2.246, 9.833], [7.751, 0.696, 9.082], [2.165, 4.144, 9.277], [4.516, 2.015, 8.666], [7.046, 3.971, 12.356], [9.978, 0.842, 7.611], [9.97, 1.032, 5.995], [5.452, 10.163, 7.711], [8.366, 7.775, 5.572], [2.566, 2.796, 10.136], [2.732, 6.909, 7.268], [1.308, 8.984, 11.57], [0.962, 0.732, 5.387], [4.333, 1.636, 13.544], [4.373, 0.883, 10.858], [2.677, 8.457, 12.253], [9.45, 2.54, 5.635], [2.49, 1.681, 7.125], [4.351, 8.177, 16.886], [7.912, 9.303, 5.913], [5.155, 9.996, 11.153], [6.171, 9.413, 10.011], [9.066, 6.73, 6.626], [5.163, 5.851, 13.936], [4.341, 6.862, 6.923], [4.889, 5.607, 6.018], [5.678, 0.79, 13.748], [9.337, 5.275, 5.944], [9.715, 3.739, 9.185], [6.017, 10.33, 12.487], [0.046, 7.358, 6.956], [2.391, 5.374, 10.297], [9.228, 4.868, 10.237], [7.828, 9.237, 7.546], [9.851, 9.826, 22.79], [7.558, 6.401, 20.495], [9.689, 0.264, 14.832], [0.464, 1.076, 22.511], [7.182, 8.076, 23.881], [6.031, 2.826, 24.32], [4.592, 2.824, 22.801], [3.223, 9.818, 24.263], [10.196, 9.816, 20.676], [0.779, 6.326, 24.326], [2.178, 10.019, 19.84], [6.032, 6.329, 24.32], [5.59, 2.884, 20.739], [5.166, 3.934, 18.46], [7.183, 4.577, 23.886], [3.222, 6.321, 24.274], [7.534, 8.727, 19.174], [0.464, 4.574, 22.514], [9.848, 2.826, 22.793], [0.935, 8.154, 20.228], [3.186, 1.074, 22.315], [5.712, 4.574, 22.504], [3.223, 2.817, 24.279], [7.957, 4.325, 18.951], [9.85, 6.326, 22.789], [2.218, 2.679, 20.314], [0.779, 2.824, 24.33], [4.43, 8.347, 19.343], [5.656, 9.872, 20.888], [10.056, 7.929, 15.104], [6.714, 5.77, 14.446], [3.014, 2.955, 14.174], [6.315, 4.735, 20.127], [10.083, 2.845, 20.64], [9.079, 10.02, 18.73], [5.713, 8.072, 22.495], [4.594, 6.322, 22.8], [3.189, 8.062, 22.315], [8.47, 2.83, 24.258], [6.134, 7.968, 20.378], [0.394, 6.298, 20.725], [9.712, 6.026, 17.474], [1.931, 8.072, 23.9], [1.93, 4.571, 23.906], [8.439, 4.576, 22.301], [9.454, 2.722, 13.606], [10.664, 4.586, 16.412], [8.439, 1.08, 22.301], [7.18, 1.077, 23.884], [1.474, 1.467, 13.841], [1.102, 1.129, 20.424], [8.47, 9.827, 24.251], [8.134, 6.736, 18.517], [1.415, 6.073, 16.142], [6.014, 1.094, 20.022], [3.187, 4.564, 22.322], [0.78, 9.824, 24.327], [4.596, 9.822, 22.792], [4.719, 0.658, 18.614], [1.932, 1.072, 23.902], [8.064, 7.798, 16.662], [0.467, 8.077, 22.506], [1.285, 4.435, 20.226], [6.032, 9.826, 24.314], [8.471, 6.33, 24.253], [4.903, 6.205, 20.654], [8.441, 8.074, 22.299], [4.144, 5.558, 16.676], [10.185, 9.552, 17.054], [5.71, 1.076, 22.499], [9.261, 2.788, 18.769], [3.452, 9.704, 18.274], [2.8, 9.065, 13.783], [2.66, 5.391, 19.299], [10.483, 1.897, 14.764], [3.967, 8.926, 15.243], [2.027, 7.881, 18.411], [7.873, 1.235, 19.265], [10.479, 1.083, 18.754], [1.317, 3.306, 15.344], [9.158, 4.963, 14.995], [8.559, 6.391, 12.415], [4.58, 7.293, 14.443], [5.274, 10.133, 14.946], [10.96, 7.572, 17.005], [6.637, 3.697, 16.117], [9.665, 2.571, 16.421], [7.754, 8.816, 14.296], [9.933, 8.014, 18.936], [6.894, 1.702, 14.229], [8.504, 6.795, 14.316], [6.123, 6.379, 18.481], [4.002, 6.521, 18.474], [3.823, 2.643, 16.192], [10.894, 3.97, 18.415], [2.778, 9.911, 16.261], [4.944, 3.941, 16.677], [8.667, 9.371, 15.752], [7.587, 3.616, 14.216], [7.846, 10.427, 16.934]]}, "run_times": ["melt and quench of 2 cells with the learned potential PET-MAD, 64 runs (172 atoms): 2,809 to 6,011 s each on 4 vCPUs (AMD EPYC, Intel Xeon).", "r²SCAN relaxation, 128 runs (172 atoms): 131 to 934 s each on 16 vCPUs (AMD EPYC, Intel Xeon).", "HSE06 single point, 4 runs (172 atoms): 763 to 1,164 s each on 16 vCPUs (Intel Xeon)."]}